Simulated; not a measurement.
{"formula": "Ni2SiP", "space_group": "Pbca", "property": "electric field gradients and quadrupole couplings", "method": {"name": "r²SCAN", "program": "our DFT code", "known_error": "In our tests on 74 crystals, 83 quadrupole couplings of various elements lay typically 10% from the measured ones, and within 25% four times in five, though small ones can be far off."}, "notes": ["The gradients are for atoms at rest. Vzz is the tensor's principal value of largest size. A coupling is the size of eQVzz/h, for the isotope's tabulated quadrupole moment Q (Stone, IAEA, INDC(NDS)-0833, 2021). A site's number counts its element's sites in the structure's order."], "caution": "Some of these results are doubtful; see the notes after them.", "values": {"sites": {"Ni1": {"Vzz_1e21_V_per_m2": -1.61, "asymmetry": 0.52, "Vzz_axis": "towards a neighbouring Ni", "isotope": "61Ni", "quadrupole_coupling_size_MHz": 6.33, "highest_NQR_line_MHz": 3.3}, "Ni2": {"Vzz_1e21_V_per_m2": 2.57, "asymmetry": 0.78, "Vzz_axis": "at 25° to its shortest bond (to P)", "isotope": "61Ni", "quadrupole_coupling_size_MHz": 10.1, "highest_NQR_line_MHz": 5.53}, "Si": {"Vzz_1e21_V_per_m2": 2.19, "asymmetry": 0.83}, "P": {"Vzz_1e21_V_per_m2": 5.45, "asymmetry": 0.78}}}, "structure": {"cell": {"a": 4.944, "b": 13.552, "c": 5.867}, "sites": [["Ni", "8c", 0.0128, 0.0651, 0.2003], ["Ni", "8c", 0.0139, 0.6773, 0.6964], ["Si", "8c", 0.1827, 0.0603, 0.577], ["P", "8c", 0.1818, 0.6805, 0.0589]], "relaxed_in": "r²SCAN", "starting_structure": "a calculated one from the Materials Project"}, "ground_state": {"method": "r²SCAN", "program": "our DFT code", "energy_above_hull_meV_per_atom": 23, "magnetic_order": "none"}, "notes_on_the_results": {"notes": ["At Ni1, a coarser mesh of k-points changes the gradient by 5%.", "By Löwdin's projections, Ni1's d orbitals hold 8.86 electrons, and dxy + dx²−y² − (dxz + dyz)/2 − dz² is −0.01, with z along the axis of Vzz; Ni2's d orbitals hold 8.85 electrons, and dxy + dx²−y² − (dxz + dyz)/2 − dz² is +0.13, with z along the axis of Vzz. These counts move charge from anions to cations, so they compare only between sites with like neighbours, and to about 0.03 electron. A positive imbalance makes Vzz more positive, but uneven p orbitals, which aren't counted, often outweigh it.", "The gradient at Ni1 and Ni2 is less sure than the known error says. In our repeats of gradients over 0.3 × 10²¹ V/m² that passed our other checks, our DFT code's and VASP's sizes differed by over a quarter at 17 of 48 sites of Ni and 12 of 44 of Ir, against 4% of all others.", "At Si and P, a coarser mesh of k-points may change the gradient by up to a quarter, or by 0.04 × 10²¹ V/m² where it is small.", "Where the asymmetry is near 1, Vzz's sign and axis say little."]}, "run_times": {"this_property": ["Our DFT code, r²SCAN single point with electric field gradients, 2 runs (32 atoms): 26 s (189 k-points) and 40 s (252 k-points) on 16 vCPUs (AMD EPYC).", "Our DFT code, r²SCAN single point (32 atoms, 240 k-points): 43 s on 16 vCPUs (AMD EPYC).", "Together these used 29 vCPU-minutes."]}}